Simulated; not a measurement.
{"material": "amorphous Mg₀.₆Al₀.₄O₁.₂ on 3C-SiC", "family": "amorphous insulators on silicon, germanium and other cubic channels", "design": {"channel": "3C-SiC", "host": "Mg", "guest": "Al", "share": 0.4, "nitrogen": 0}, "what": "one cell of amorphous Mg₀.₆Al₀.₄O₁.₂", "formula": "Al24Mg36O72", "method": "Quenched from the melt with the learned potential PET-MAD, which also gave the vibrations, and relaxed with its cell in r²SCAN (our DFT code). The gap with vibrations is from one snapshot, so its difference from the gap at rest is noisy. A gap is at Γ. It passes over one filled level for every 20 anions, and up to as many empty ones that are spread over fewer than ten atoms. The optical permittivity is from r²SCAN in VASP.", "check_against_measurements": {"summary": "This method failed its check, against internal photoemission from one group on 12 channels and photoemission from seven groups on silicon. Between channels, a change in the insulator's conduction edge over the channel's valence edge was 0.68 eV off (root mean square), where 0.5 was allowed and predicting no change gives 0.70. A change of insulator was 0.69 eV off for electrons, against 0.64, and 0.87 for holes, against 0.92. Without silica, both were about twice as far off as predicting no change. Against internal photoemission, the conduction edges of insulators other than silica lay 0.5 eV too low on silicon, on average, and 0.5 eV too high on germanium. Barriers for holes were 0.7 eV too high on average, and Al₂O₃'s and HfO₂'s on silicon 0.9 to 2.3 eV too high. Nine of the alloy channels weren't compared, SiGe among them. The channel's gap, which the barrier for electrons subtracts, is unchecked, as are the density, the permittivity and the bonds.", "properties": {}}, "caveats": ["By our own rule, a cell is partly crystallised if its cations' strongest Bragg peak is over half a perfect crystal's. Glassy ones have 0.15 to 0.4 of it, and some lie between.", "The hybrid's gaps of these glasses can miss those of real films by about 2 eV either way. Silica's is 9.9 eV against a measured 8.9 (Afanas'ev and Stesmans, 2000)."], "quench_ps": 13.8, "partly_crystallised": false, "density_g_cm3": 2.903, "optical_permittivity_zz": 2.746, "gap_ev": {"r2scan": 3.903, "hse06": 4.914, "dielectric_dependent_pbe0": 6.757, "dielectric_dependent_pbe0_with_vibrations": 6.527}, "cations": {"Al": {"anions_around": 4.125, "median_bond_angstrom": 1.777}, "Mg": {"anions_around": 4.611, "median_bond_angstrom": 2.027}}, "largest_force_left_ev_angstrom": 0.041, "structure_from_learned_potential": {"lattice_angstrom": [[11.555, 0.0, 0.0], [0.0, 11.555, 0.0], [0.0, 0.0, 11.555]], "sites_fractional": [["O", 0.8645, 0.6729, 0.1543], ["Al", 0.8692, 0.6956, 0.4376], ["Al", 0.7116, 0.0537, 0.6841], ["Mg", 0.2508, 0.8443, 0.6208], ["O", 0.2197, 0.2122, 0.2585], ["O", 0.602, 0.2392, 0.1569], ["O", 0.8761, 0.5345, 0.7439], ["O", 0.2873, 0.8481, 0.1692], ["Al", 0.9381, 0.0235, 0.8143], ["O", 0.7383, 0.242, 0.3567], ["Mg", 0.9024, 0.0674, 0.0842], ["O", 0.0751, 0.5136, 0.2376], ["O", 0.1145, 0.7148, 0.6807], ["Mg", 0.4654, 0.8549, 0.1128], ["O", 0.9442, 0.8785, 0.767], ["O", 0.2091, 0.6019, 0.069], ["Mg", 0.6287, 0.9776, 0.8884], ["Mg", 0.3598, 0.8757, 0.8461], ["Al", 0.9851, 0.5394, 0.8582], ["O", 0.3417, 0.0009, 0.5936], ["O", 0.9242, 0.497, 0.9926], ["O", 0.5926, 0.5545, 0.3272], ["Mg", 0.1021, 0.8574, 0.4035], ["O", 0.3884, 0.4316, 0.1857], ["O", 0.7139, 0.0241, 0.0437], ["Al", 0.6989, 0.3535, 0.1046], ["O", 0.09, 0.3508, 0.6008], ["O", 0.699, 0.6599, 0.898], ["Al", 0.4967, 0.6743, 0.654], ["Mg", 0.4828, 0.4816, 0.4486], ["Al", 0.1334, 0.2022, 0.1331], ["Mg", 0.2178, 0.0903, 0.6669], ["O", 0.6425, 0.7139, 0.6363], ["Mg", 0.3523, 0.0964, 0.4545], ["Mg", 0.468, 0.59, 0.2101], ["O", 0.3674, 0.2447, 0.9959], ["Al", 0.6141, 0.1741, 0.2982], ["Mg", 0.7155, 0.8431, 0.5413], ["O", 0.611, 0.9545, 0.7232], ["Al", 0.3582, 0.0993, 0.0309], ["O", 0.4012, 0.788, 0.6995], ["O", 0.8062, 0.26, 0.0434], ["Mg", 0.0609, 0.2749, 0.7535], ["Al", 0.3355, 0.7937, 0.3186], ["Mg", 0.518, 0.9523, 0.3423], ["O", 0.8726, 0.741, 0.5849], ["O", 0.11, 0.2991, 0.0237], ["Mg", 0.7779, 0.6766, 0.7249], ["O", 0.2543, 0.7743, 0.9363], ["Al", 0.997, 0.8046, 0.6451], ["O", 0.9632, 0.151, 0.4743], ["O", 0.3542, 0.0395, 0.8935], ["O", 0.0465, 0.9151, 0.5503], ["Mg", 0.75, 0.6015, 0.2575], ["O", 0.2105, 0.2064, 0.8005], ["Al", 0.9415, 0.7954, 0.2066], ["Mg", 0.7791, 0.1803, 0.5036], ["Al", 0.593, 0.7322, 0.9856], ["Mg", 0.425, 0.1886, 0.8367], ["Mg", 0.4833, 0.9201, 0.6227], ["O", 0.9918, 0.1753, 0.1909], ["Mg", 0.6236, 0.5034, 0.8612], ["O", 0.19, 0.9352, 0.7692], ["O", 0.8076, 0.0091, 0.5712], ["O", 0.0107, 0.1054, 0.7009], ["O", 0.1006, 0.4534, 0.814], ["O", 0.2847, 0.4592, 0.6461], ["O", 0.8474, 0.3296, 0.5784], ["O", 0.651, 0.8026, 0.1108], ["Al", 0.834, 0.3905, 0.7179], ["Mg", 0.7448, 0.2282, 0.8787], ["O", 0.6497, 0.0247, 0.2668], ["O", 0.3209, 0.6397, 0.2925], ["Mg", 0.03, 0.5932, 0.101], ["O", 0.1153, 0.9902, 0.3063], ["Al", 0.5946, 0.1193, 0.0619], ["O", 0.3514, 0.4553, 0.8975], ["O", 0.3495, 0.9741, 0.3316], ["O", 0.4767, 0.6518, 0.0463], ["O", 0.7676, 0.4246, 0.2192], ["O", 0.9914, 0.3477, 0.3736], ["O", 0.9894, 0.6841, 0.9031], ["O", 0.4848, 0.7943, 0.2784], ["O", 0.6572, 0.1793, 0.6235], ["O", 0.9039, 0.302, 0.8204], ["Mg", 0.7187, 0.4215, 0.3982], ["O", 0.5161, 0.8535, 0.9347], ["Mg", 0.8803, 0.2921, 0.2527], ["O", 0.4713, 0.0362, 0.1081], ["Mg", 0.3333, 0.6148, 0.9541], ["Al", 0.2403, 0.9921, 0.2258], ["Mg", 0.2222, 0.3449, 0.9115], ["O", 0.8673, 0.5476, 0.3997], ["O", 0.8681, 0.925, 0.1801], ["O", 0.5839, 0.1524, 0.9122], ["Al", 0.3932, 0.4462, 0.7498], ["O", 0.2346, 0.1988, 0.52], ["O", 0.9743, 0.765, 0.3534], ["O", 0.217, 0.0689, 0.0873], ["O", 0.1118, 0.5499, 0.4817], ["O", 0.7367, 0.7454, 0.3885], ["Mg", 0.5687, 0.7167, 0.4119], ["Al", 0.7184, 0.9279, 0.1648], ["Al", 0.2403, 0.3507, 0.5408], ["O", 0.6892, 0.3725, 0.7642], ["Mg", 0.2736, 0.6087, 0.456], ["O", 0.2492, 0.7873, 0.4489], ["Al", 0.2028, 0.7546, 0.0793], ["Al", 0.5967, 0.3166, 0.6492], ["Al", 0.9613, 0.0366, 0.5743], ["O", 0.6096, 0.423, 0.0065], ["O", 0.0038, 0.0526, 0.9457], ["O", 0.4981, 0.5568, 0.754], ["Mg", 0.1063, 0.7947, 0.8408], ["Al", 0.9803, 0.3003, 0.514], ["Mg", 0.2396, 0.5151, 0.211], ["O", 0.4623, 0.3109, 0.7229], ["Mg", 0.4455, 0.3867, 0.0357], ["O", 0.4447, 0.6321, 0.5152], ["Mg", 0.8418, 0.6549, 0.9913], ["Mg", 0.1726, 0.0567, 0.8938], ["Mg", 0.3613, 0.3008, 0.2962], ["O", 0.3248, 0.4105, 0.4254], ["Al", 0.0172, 0.5017, 0.3726], ["Mg", 0.9494, 0.3319, 0.9856], ["O", 0.6042, 0.3971, 0.5237], ["O", 0.4777, 0.1808, 0.3632], ["Mg", 0.1249, 0.5329, 0.6538], ["Mg", 0.0826, 0.1512, 0.3481], ["O", 0.7913, 0.0719, 0.8125], ["O", 0.5642, 0.8862, 0.4842], ["O", 0.0641, 0.7773, 0.1231]]}, "structure_after_r2scan": {"lattice_angstrom": [[11.401, -0.057, 0.107], [-0.057, 11.174, -0.167], [0.107, -0.167, 12.011]], "sites_fractional": [["O", 0.8628, 0.6725, 0.1654], ["Al", 0.8747, 0.6921, 0.4354], ["Al", 0.6934, 0.0575, 0.6792], ["Mg", 0.2447, 0.8383, 0.6192], ["O", 0.2312, 0.1924, 0.2397], ["O", 0.6076, 0.2462, 0.1592], ["O", 0.874, 0.5439, 0.7574], ["O", 0.2878, 0.8545, 0.1697], ["Al", 0.9243, 0.0128, 0.8104], ["O", 0.744, 0.2488, 0.3612], ["Mg", 0.8929, 0.075, 0.0764], ["O", 0.0788, 0.4983, 0.2431], ["O", 0.1163, 0.7046, 0.6794], ["Mg", 0.4661, 0.859, 0.1215], ["O", 0.9139, 0.8632, 0.7549], ["O", 0.2071, 0.6004, 0.0723], ["Mg", 0.6262, 0.9845, 0.8857], ["Mg", 0.3728, 0.8653, 0.8476], ["Al", 0.9843, 0.5451, 0.865], ["O", 0.3189, 0.0115, 0.5894], ["O", 0.929, 0.5012, 0.9967], ["O", 0.587, 0.5595, 0.3163], ["Mg", 0.1045, 0.8665, 0.4068], ["O", 0.3877, 0.4254, 0.1751], ["O", 0.7107, 0.0224, 0.047], ["Al", 0.7095, 0.3547, 0.0961], ["O", 0.0877, 0.3443, 0.6111], ["O", 0.7051, 0.6641, 0.908], ["Al", 0.5055, 0.6806, 0.6555], ["Mg", 0.5024, 0.4843, 0.4444], ["Al", 0.1315, 0.1988, 0.1266], ["Mg", 0.1935, 0.0748, 0.6843], ["O", 0.6482, 0.7428, 0.6671], ["Mg", 0.3354, 0.1063, 0.4553], ["Mg", 0.4686, 0.586, 0.2051], ["O", 0.3649, 0.2432, 0.9853], ["Al", 0.6171, 0.1885, 0.2954], ["Mg", 0.715, 0.8309, 0.5425], ["O", 0.5583, 0.0154, 0.7352], ["Al", 0.353, 0.0961, 0.0215], ["O", 0.3979, 0.7929, 0.6943], ["O", 0.8087, 0.25, 0.0315], ["Mg", 0.0605, 0.2796, 0.758], ["Al", 0.3322, 0.8052, 0.3157], ["Mg", 0.5153, 0.9709, 0.3531], ["O", 0.8789, 0.7256, 0.5777], ["O", 0.112, 0.2992, 0.0239], ["Mg", 0.7912, 0.7053, 0.748], ["O", 0.2565, 0.7717, 0.9385], ["Al", 0.9968, 0.7932, 0.6453], ["O", 0.9504, 0.1366, 0.4815], ["O", 0.3499, 0.0302, 0.8901], ["O", 0.0492, 0.9085, 0.5572], ["Mg", 0.7515, 0.5852, 0.2628], ["O", 0.1974, 0.1969, 0.8055], ["Al", 0.9424, 0.802, 0.2128], ["Mg", 0.7697, 0.132, 0.4738], ["Al", 0.5939, 0.7322, 0.9912], ["Mg", 0.4447, 0.164, 0.8235], ["Mg", 0.4684, 0.9359, 0.619], ["O", 0.9905, 0.1791, 0.1875], ["Mg", 0.6274, 0.5064, 0.8574], ["O", 0.1728, 0.9266, 0.7707], ["O", 0.7961, 0.9903, 0.5774], ["O", 0.9997, 0.0974, 0.7021], ["O", 0.1026, 0.4583, 0.8181], ["O", 0.2908, 0.4562, 0.6399], ["O", 0.8525, 0.3511, 0.5814], ["O", 0.6452, 0.8032, 0.115], ["Al", 0.8362, 0.3961, 0.7222], ["Mg", 0.7421, 0.2325, 0.8774], ["O", 0.6526, 0.0323, 0.2705], ["O", 0.3232, 0.6445, 0.2881], ["Mg", 0.0271, 0.5851, 0.1167], ["O", 0.1117, 0.994, 0.306], ["Al", 0.5929, 0.1231, 0.0644], ["O", 0.3575, 0.4532, 0.8877], ["O", 0.3419, 0.9806, 0.3349], ["O", 0.4738, 0.6499, 0.0478], ["O", 0.7856, 0.4233, 0.2028], ["O", 0.9953, 0.3304, 0.3847], ["O", 0.9851, 0.6964, 0.9041], ["O", 0.4856, 0.8102, 0.2825], ["O", 0.6669, 0.1813, 0.6009], ["O", 0.9023, 0.3052, 0.8207], ["Mg", 0.7599, 0.4087, 0.4546], ["O", 0.5226, 0.8518, 0.9327], ["Mg", 0.8847, 0.2976, 0.2571], ["O", 0.4639, 0.0417, 0.1053], ["Mg", 0.3316, 0.6087, 0.959], ["Al", 0.2397, 0.0118, 0.2263], ["Mg", 0.2308, 0.3332, 0.9128], ["O", 0.8808, 0.5375, 0.402], ["O", 0.8669, 0.9312, 0.1812], ["O", 0.5853, 0.1594, 0.9241], ["Al", 0.3959, 0.4413, 0.7428], ["O", 0.2114, 0.222, 0.469], ["O", 0.9762, 0.7693, 0.3532], ["O", 0.2076, 0.0605, 0.0746], ["O", 0.1376, 0.5153, 0.4799], ["O", 0.7368, 0.7362, 0.3985], ["Mg", 0.5655, 0.7234, 0.3982], ["Al", 0.7166, 0.9314, 0.1661], ["Al", 0.2302, 0.3742, 0.5179], ["O", 0.6892, 0.3669, 0.7628], ["Mg", 0.2926, 0.6082, 0.4479], ["O", 0.25, 0.7869, 0.4479], ["Al", 0.202, 0.7594, 0.0792], ["Al", 0.6013, 0.3167, 0.6457], ["Al", 0.951, 0.0254, 0.5807], ["O", 0.6207, 0.422, 0.9994], ["O", 0.9879, 0.0443, 0.9375], ["O", 0.5042, 0.5569, 0.7467], ["Mg", 0.116, 0.7811, 0.8398], ["Al", 0.9803, 0.2886, 0.5244], ["Mg", 0.2427, 0.5157, 0.2055], ["O", 0.4654, 0.2998, 0.7177], ["Mg", 0.4521, 0.3837, 0.0275], ["O", 0.4633, 0.641, 0.5157], ["Mg", 0.845, 0.6629, 0.0046], ["Mg", 0.163, 0.0481, 0.8998], ["Mg", 0.364, 0.301, 0.292], ["O", 0.3426, 0.422, 0.4175], ["Al", 0.0301, 0.4861, 0.377], ["Mg", 0.9525, 0.3309, 0.9826], ["O", 0.6133, 0.4119, 0.5355], ["O", 0.4802, 0.1836, 0.3634], ["Mg", 0.1298, 0.5237, 0.6631], ["Mg", 0.0879, 0.1632, 0.3511], ["O", 0.7748, 0.0636, 0.8045], ["O", 0.5679, 0.903, 0.4906], ["O", 0.0621, 0.776, 0.1267]]}, "run_times": ["r²SCAN and HSE06 on the channel's crystal in our DFT code (8 atoms): 9 s on 16 vCPUs (AMD EPYC).", "melt, quench and vibrations of the glass with PET-MAD, 6 runs (132 atoms): 1,480 to 3,333 s each on 4 vCPUs (AMD EPYC, Intel Xeon).", "r²SCAN relaxation of the glass in our DFT code, 6 runs (132 atoms): 103 to 296 s each on 16 vCPUs (AMD EPYC).", "levels of the glass in our DFT code, once with HSE06 and twice with dielectric-dependent PBE0, 6 runs (132 atoms): 271 to 443 s each on 16 vCPUs (AMD EPYC).", "melt and quench of the insulator on the channel with PET-MAD, 10 runs (249 atoms): 792 to 1,650 s each on 16 vCPUs (AMD EPYC, Intel Xeon).", "r²SCAN relaxation of the stack in our DFT code, 10 runs (249 atoms): 67 to 174 s each on 16 vCPUs (AMD EPYC, Intel Xeon)."]}